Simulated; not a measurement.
{"formula": "SrLaRhO4", "space_group": "I4mm", "property": "electric field gradients and quadrupole couplings", "method": {"name": "r²SCAN", "program": "dft", "known_error": "In our tests on 74 crystals, 83 quadrupole couplings of various elements lay typically 10% from the measured ones, and within 25% four times in five, though small ones can be far off."}, "notes": ["The gradients are for atoms at rest. Vzz is the tensor's principal value of largest size. A coupling is the size of eQVzz/h, for the isotope's tabulated quadrupole moment Q (Stone, IAEA, INDC(NDS)-0833, 2021). A site's number counts its element's sites in the structure's order."], "caution": "Some of these results are doubtful; see the notes after them.", "values": {"sites": {"Sr": {"Vzz_1e21_V_per_m2": -5.02, "asymmetry": 0.0, "isotope": "87Sr", "quadrupole_coupling_size_MHz": 37.0, "highest_NQR_line_MHz": 6.17}, "La": {"Vzz_1e21_V_per_m2": -11.4, "asymmetry": 0.0, "Vzz_axis": "along c (towards a neighbouring O)", "isotope": "139La", "quadrupole_coupling_size_MHz": 56.8, "highest_NQR_line_MHz": 12.2}, "Rh": {"Vzz_1e21_V_per_m2": 2.01, "asymmetry": 0.0}, "O1": {"Vzz_1e21_V_per_m2": 6.16, "asymmetry": 0.0, "isotope": "17O", "quadrupole_coupling_size_MHz": 3.81, "highest_NQR_line_MHz": 1.14}, "O2": {"Vzz_1e21_V_per_m2": 5.57, "asymmetry": 0.0, "isotope": "17O", "quadrupole_coupling_size_MHz": 3.45, "highest_NQR_line_MHz": 1.03}, "O3": {"Vzz_1e21_V_per_m2": 11.9, "asymmetry": 0.08, "isotope": "17O", "quadrupole_coupling_size_MHz": 7.36, "highest_NQR_line_MHz": 2.21}}}, "structure": {"cell": {"a": 3.961, "c": 12.389}, "sites": [["Sr", "2a", 0, 0, 0], ["La", "2a", 0, 0, 0.2807], ["Rh", "2a", 0, 0, 0.6345], ["O", "2a", 0, 0, 0.4679], ["O", "2a", 0, 0, 0.8048], ["O", "4b", 0, 0.5, 0.152]], "relaxed_in": "r²SCAN", "starting_structure": "a calculated one from the Alexandria database"}, "ground_state": {"method": "r²SCAN", "program": "dft", "energy_above_hull_meV_per_atom": 30, "magnetic_order": "none"}, "notes_on_the_results": {"notes": ["At Sr, Rh, O1, O2 and O3, a coarser mesh of k-points may change the gradient by up to a quarter, or by 0.04 × 10²¹ V/m² where it is small.", "The remaining notes are on the crystal's structure and ground state.", "The ground state's bands, in r²SCAN, touch or overlap only slightly, and that functional can close a real gap."]}, "run_times": {"this_property": ["r²SCAN single point with electric field gradients (7 atoms, 3,969 k-points): 14 s on 16 vCPUs (AMD EPYC).", "r²SCAN single point with electric field gradients (7 atoms, 1,944 k-points): 32 s on 4 vCPUs (AMD EPYC).", "Together these used 5.9 vCPU-minutes."]}}